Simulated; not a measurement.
{"step": "CH4* → CH3* + H*", "face": "tetragonal MoSi₂(110)", "about": "Part of a network of reactions for the thermal atomic layer deposition of MoSi2 on itself. The slab was cut from the crystal at rev-vdW-DF2's lattice (a = 3.215, c = 7.867 Å), and is 6.8 Å thick, with its lowest 50% of atoms held and Mo and Si outermost. In rev-vdW-DF2 its surface energy is 8% above that of the lowest face that was tried, (112), at chemical potentials midway between those of the film's equilibria with its two neighbouring solids. In rev-vdW-DF2's tests of this slab with Cl, CO and an adatom, a finer k-mesh than the energies' moved an energy of adsorption by up to 0.005 eV (0.2%), a wider cell (where the site was the same) by 0.007 eV (0.3%), and more held layers by 0.04 eV (2.1%), where the percentages are of those energies' mean size. The film is taken to be this form of the crystal, though it may grow in another, or be amorphous.", "method": "Plane-wave PAW DFT in our DFT code. rev-vdW-DF2 made the structures and vibrations, from starts that learned potentials proposed, and r²SCAN+rVV10, optB88-vdW and RPBE are single points on those structures. optB88-vdW is close kin to rev-vdW-DF2, so their agreement shows little, and RPBE has no dispersion, so it binds large fragments too weakly. A star marks what is adsorbed. Each fragment is alone in its cell on a clean face, where a film that grows is crowded and rough. Energies are electronic, with no zero-point energy unless they say so. The slab is Mo28Si56, with its lowest 42 atoms held, in a cell of 1.25 nm² by 22.5 Å, with a dipole correction. Its k-mesh is 2×2 shifted for structures and 3×3 for energies, which are extrapolated from a Gaussian smearing of 0.2 eV. Each energy had a search for lower electronic states. rev-vdW-DF2's also tested for a magnet, and the other methods have spin only where it found one. Wavenumbers are with the slab held still, so by the reduced mass the stretch of a bond to one of its atoms is too low, by up to about half where that atom is much the lighter. Reactants and products are each at their lowest found, and apart, from runs that aren't among those timed here. Free molecules and solids were relaxed in rev-vdW-DF2 too, in cells and meshes of their own, and each method has one cutoff for them and the slab. Atoms count as bonded within 1.22 times the sum of their covalent radii plus 0.1 Å, and hollows of different stacking aren't told apart.", "search": "The learned potential PET-MAD began 18 scans and 40 guesses with the bonds half made, and refined the lowest, which it also tried at 24 other places. Another learned potential climbed from 32 copies of the lowest tops. DFT tried 1 of the lowest paths, and a lower one may exist. Moves between sites and conformers are taken to be faster than the step. One calculator jumped between all these structures, which is the likely cause of any warning on its trajectory's energy.", "known_errors": ["Against 15 barriers of small molecules on Ru, Rh, Ir and NiAl, derived from measurements (three are those of functionals that match molecular beams, one of them RPBE), the mean absolute error was 0.41 eV (46% of the mean size) in rev-vdW-DF2, 0.50 (55%) in r²SCAN+rVV10, 0.35 (39%) in optB88-vdW and 0.16 (18%) in RPBE. On average rev-vdW-DF2 put the 7 from the gas 0.56 eV (77%) too low, the 5 splittings on the surface 0.29 eV (31%) too low and the 3 recombinations 0.28 eV (22%) too high. In rev-vdW-DF2, 29 differences between them of over 0.2 eV (0.87 on average) were 58% off, and 86% had the right sign. So rev-vdW-DF2 missed our pass mark (0.2 eV and 25%, with differences under 50% off and 85% right in sign). RPBE met it. Trends between faces are barely tested. No measured case had a halogen, a precursor or a large ligand, or was on Mo or a silicide.", "A random 162 steps were searched again on PET-MAD alone, about three times as hard and from another seed. In rev-vdW-DF2 its top was over 0.1 eV lower (about 14% of a typical barrier) in 24, and that much higher in 11. Only 10 of the lower ones were converged saddles that lead to the products, and those were at most 0.5 eV lower.", "As a test of the program alone, VASP made r²SCAN+rVV10 single points on the same structures for 1099 steps of smaller fragments without spin. Its barriers differed from our DFT code's by a mean 0.004 eV (0.6% of their mean size), and by at most 0.03."], "outcome": "The top is a saddle that was converged on DFT's forces, with a negative curvature along its mode. DFT relaxations from its two sides gave the structures before and after it. Those could stop at 0.05 eV/Å, so either may be a shelf and no true minimum.", "top_above_the_reactants_eV": {"rev-vdW-DF2": 0.91, "r²SCAN+rVV10": 1.01, "optB88-vdW": 0.97, "RPBE": 1.05, "range": "0.14 eV, 14% of their mean size (0.10 eV without RPBE)"}, "top_above_the_free_molecule_eV": {"rev-vdW-DF2": 0.67, "r²SCAN+rVV10": 0.73, "optB88-vdW": 0.72, "RPBE": 1.2, "range": "0.53 eV, 64% of their mean size (0.06 eV without RPBE)", "signs": "agree"}, "reaction_energy_eV": {"rev-vdW-DF2": 0.41, "r²SCAN+rVV10": 0.48, "optB88-vdW": 0.44, "RPBE": 0.66, "range": "0.25 eV, 50% of their mean size (0.07 eV without RPBE)", "signs": "agree"}, "rates": {"about": "By transition-state theory, at kT/h over the highest in free energy of the top and the two sides, with no tunnelling, diffusion or count of equivalent paths. Where two fragments meet, a constant is per site, and is to be multiplied by both coverages. The adsorbate's atoms vibrate harmonically on a rigid slab, with imaginary modes and those under 50 cm⁻¹ raised to that, which understates the entropy of what is loosely bound.", "°C": [200, 300, 400], "forward": {"rev-vdW-DF2_zero_point_change_to_the_top_eV": -0.12, "rev-vdW-DF2_prefactor_over_the_top_at_300_°C_per_s": "5.3e+11", "log10_rate_constant_per_s": {"rev-vdW-DF2": [3.4, 4.8, 5.9], "r²SCAN+rVV10": [2.3, 3.9, 5.1], "optB88-vdW": [2.6, 4.2, 5.4], "RPBE": [1.8, 3.5, 4.7], "range": [1.6, 1.3, 1.2], "range_without_RPBE": [1.1, 0.9, 0.8]}}, "backward": {"rev-vdW-DF2_zero_point_change_to_the_top_eV": 0.01, "rev-vdW-DF2_prefactor_over_the_top_at_300_°C_per_s": "3.2e+13", "log10_rate_constant_per_s": {"rev-vdW-DF2": [8.0, 9.0, 9.7], "r²SCAN+rVV10": [7.7, 8.8, 9.5], "optB88-vdW": [7.6, 8.7, 9.4], "RPBE": [9.1, 9.9, 10.5], "range": [1.5, 1.2, 1.1], "range_without_RPBE": [0.4, 0.3, 0.3]}}, "from_the_gas": {"about": "Of an ideal gas that is trapped at every collision, and then either leaves or takes this step, on 15 sites a nm².", "collisions_per_site_and_s_at_10_Pa": [20000.0, 18000.0, 17000.0], "log10_chance_per_collision": {"rev-vdW-DF2": [-8.1, -6.9, -6.0], "r²SCAN+rVV10": [-8.7, -7.4, -6.4], "optB88-vdW": [-8.6, -7.3, -6.4], "RPBE": [-13.7, -11.5, -10.0], "range": [5.6, 4.6, 4.0], "range_without_RPBE": [0.6, 0.5, 0.4]}}}, "in_rev-vdW-DF2": {"apart": {"CH4*": "no bond to the slab", "CH3*": "C to 1 Mo and 1 Si; H to 1 Mo", "H*": "H to 1 Mo"}, "along_the_path": {"before": {"eV_against_the_top_on_the_structures_mesh": -0.9, "parting_C1–H5_Å": 1.12, "bonded": "no bond to the slab"}, "top": {"eV_against_the_top_on_the_structures_mesh": 0.0, "parting_C1–H5_Å": 1.67, "bonded": "C to 1 Mo; H to 1 Mo and 1 Si"}, "after": {"eV_against_the_top_on_the_structures_mesh": -0.16, "parting_C1–H5_Å": 2.3, "bonded": "C to 1 Mo; H to 1 Mo and 1 Si"}}, "at_the_top": {"bonds_to_the_slab_Å": {"C1–Mo(s)": [2.4], "H5–Mo(s)": [1.78], "H5–Si(s)": [1.89]}, "own_bonds_Å": {"C1–H2": 1.1, "C1–H3": 1.1, "C1–H4": 1.1}, "bader_charge_e": -0.48, "bader_charges_e": {"C1": -0.26, "H2": 0.0, "H3": 0.01, "H4": 0.0, "H5": -0.23}, "work_function_eV": {"clean": 4.45, "with_it": 4.46}, "d_band_centre_of_the_bonded_atoms_when_clean_eV": -0.11, "largest_move_of_a_slab_atom_Å": 0.09, "wavenumbers_cm-1": "771i 68 104 174 369 457 769 810 1158 1401 1414 1681 2942 3022 3043", "structure_Å": "C1 0.00 0.00 2.36; H2 -0.66 0.77 2.77; H3 -0.44 -0.99 2.55; H4 0.97 0.04 2.88; H5 0.74 1.02 1.25; Mo(s) 0.04 0.01 -0.04; Si(s) 1.73 2.02 0.00"}}, "notes": ["In RPBE the reactant lies above the free molecule at this structure, so that method's rates here mean little.", "No barrier was sought between the gas and its adsorbed state."], "run_times": ["a search for a fragment's poses with the learned potential PET-MAD (89 atoms): 116 s on 16 vCPUs (AMD EPYC).", "a search for a step's saddles with the learned potential PET-MAD (89 atoms): 759 s on 16 vCPUs (AMD EPYC).", "rev-vdW-DF2 search for a saddle and its ends in our DFT code, with the learned potential PET-MAD choosing the steps (89 atoms): 296 s on 16 vCPUs (AMD EPYC).", "rev-vdW-DF2 relaxation of a slab in our DFT code (84 atoms): 23 s on 16 vCPUs (AMD EPYC).", "rev-vdW-DF2 single point on a slab in our DFT code, with a search for lower electronic states, 3 runs (84 to 89 atoms): 35 to 450 s each on 16 vCPUs (AMD EPYC, Intel Xeon).", "r²SCAN+rVV10 single point on a slab in our DFT code, with a search for lower electronic states, 2 runs (84 to 89 atoms): 94 to 251 s each on 16 vCPUs (AMD EPYC, Intel Xeon).", "optB88-vdW single point on a slab in our DFT code, with a search for lower electronic states, 2 runs (84 to 89 atoms): 37 to 63 s each on 16 vCPUs (AMD EPYC, Intel Xeon).", "RPBE single point on a slab in our DFT code, with a search for lower electronic states, 2 runs (84 to 89 atoms): 33 to 101 s each on 16 vCPUs (AMD EPYC, Intel Xeon).", "searches for saddles and their ends with a learned potential, and not DFT (89 atoms): 19 s on one shared H100.", "rev-vdW-DF2 force constants of an adsorbate by finite differences in our DFT code (89 atoms): 1,452 s on 16 vCPUs (Intel Xeon)."]}